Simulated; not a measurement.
{"formula": "DyCo3Ga2", "space_group": "P6/mmm", "property": "magnetic ground state among collinear orders", "method": {"name": "r²SCAN", "program": "our DFT code", "known_error": "On metals of V to Ni other than oxides and halides in our tests, it told rightly whether a magnet has a net moment or is an antiferromagnet in 82 of 96, made strong magnets' net moments 14% too large on average, and gave moments to 13 of 22 that have no magnetic order. Its competing phases and elements may have used any of our builds. Put on one zero, their energies agreed within 0.13 meV per atom in nine of ten, but about one magnetic run in fifty ended in another state."}, "notes": ["The moments are spins alone, and a site's is that within a sphere whose radius is about 0.4 of its atom's shortest bond.", "A label such as Dy1 counts that element's sites, in the structure's order.", "Dy is calculated as trivalent, with its 4f electrons held in the core, so their moment and levels are left out. Its PAW file is pslibrary's, regenerated with an added f projector that was set by agreement with VASP.", "r²SCAN puts the magnetic metals Cr, Fe and Co too low in energy beside many of their compounds, so one that has been made can seem unstable, most of all where that element is among its competing phases.", "Plain r²SCAN's moments in the antiferromagnetic metals that we tested were about right where the measured ones are large, but 1 to 2 μB too high where those are about 2 μB or less. Plain r²SCAN also gives moments, small or large, to many metals that have no magnetic order."], "caution": "Some of these results are doubtful; see the notes after them.", "structure": {"cell": {"a": 8.756, "c": 3.985}, "sites": [["Dy", "1a", 0, 0, 0], ["Dy", "2d", "1/3", "2/3", 0.5], ["Co", "3f", 0.5, 0, 0], ["Co", "6l", 0.1853, 0.3706, 0], ["Ga", "6k", 0.3075, 0, 0.5]], "relaxed_in": "r²SCAN", "starting_structure": "a calculated one from the Materials Project"}, "values": {"magnetic_order_without_4f_moments": "antiferromagnetic", "kind_of_order_is_decided_in_this_method": true, "net_moment_without_4f_moments_μB_per_formula_unit": 0.0, "site_moments_without_4f_moments_μB": {"Dy1": [0.16, -0.16], "Co1": [1.85, -1.85], "Co2": [1.22, -1.22]}, "list_of_orders": [{"order": "the ground state's order (spins opposed in none of the Co1–Co2 pairs at 2.40 Å, none of the Co2–Co2 pairs at 3.89 Å and all of the Co1–Co1 pairs at 3.99 Å)", "energy_meV_per_magnetic_atom": -15.9}, {"order": "parallel spins", "energy_meV_per_magnetic_atom": 0}, {"order": "spins opposed in 1/3 of the Co1–Co2 pairs at 2.40 Å, none of the Co2–Co2 pairs at 3.89 Å and all of the Co1–Co1 pairs at 3.99 Å", "energy_meV_per_magnetic_atom": 18.8}]}, "ground_state": {"method": "r²SCAN", "program": "our DFT code", "energy_above_hull_meV_per_atom": 59}, "notes_on_the_results": {"notes": ["By their coarse meshes of k-points, the list's energies can be several meV off.", "Another structure of this formula, one built by analogy with a form of TbCo₃Ga₂, in space group P-62m, lies 18 meV per atom below the crystal.", "Spins are parallel out to 3.89 Å, and opposed in all of the Co1–Co1 pairs at 3.99 Å and in all of the Co2–Co2 pairs at 3.99 Å. The spins form alternating (001) layers, 4.0 Å apart.", "This is the lowest state found from 41 collinear starts. The list's distances and energies, per Co, are from rougher runs with fewer k-points, on the structure relaxed from parallel spins. With the full k-points, and relaxed only where that promised a gain, this state lies 14.6 meV per Co below parallel spins. Relaxing this order promised next to no gain, so its structure is the one to which the parallel start relaxed. The list leaves out further states, from +29 up."]}}